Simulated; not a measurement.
{"conductor": "Rh (fcc)", "boundary": "Σ85 (920)[001] symmetric tilt boundary", "disorientation_deg": 25.1, "series": ["The resistance of grain boundaries in Rh (fcc): symmetric tilt about [001]", "The resistance of the Σ85 (920)[001] symmetric tilt boundary in cubic conductors"], "method": "Landauer transmission at zero bias between two semi-infinite perfect crystals, from plane-wave PAW DFT in our DFT code, in r²SCAN, PBEsol and LAK (the meta-GGA of Lebeda, Aschebrock and Kümmel), all on one structure. The junction's potential comes from a slab of 245 atoms, with about 15 Å or more of each crystal, k-points that span 38 Å or more, a Gaussian smearing of 0.1 eV and no search for lower electronic states. Each crystal's potential comes from a bulk run of its own. The plane waves fade out smoothly around 450 eV in r²SCAN, 360 eV in PBEsol and 570 eV in LAK. The conductance per area, G, is averaged over the electrons' energies at 300 K, with the atoms at rest, and is summed over 255 inequivalent k-points in r²SCAN, which the program refined. With G₁ and G₂ the perfect crystals' ballistic conductances, the specific resistance is 1/G − (1/G₁ + 1/G₂)/2, a formula that takes the arriving electrons' directions to be randomised. 1 fΩ m² is 10⁻¹⁵ Ω m². In r²SCAN, PBEsol and LAK we left out the program's second self-consistent run, at 300 K and on refined k-points.", "structure_found_by": "The clean boundary is flat, ordered and at 0 K. 846 trials on interatomic potentials, ranked by the learned potential PET-MAD, proposed its forms. r²SCAN relaxed the best in a periodic bicrystal, whose boundaries are about 15 Å apart, and this is the lowest that ended soundly, or the simplest that ties with it. It was then set between two perfect crystals at r²SCAN's lattice, which were held at the offset of that bicrystal's grains, and r²SCAN relaxed the 21 Å between them again, in a slab with about 7 Å or more of each.", "tests": "On 15 ordered grain boundaries in 11 conductors, 25 Å of each crystal in the slab changed the resistance by at most 0.5%. Relaxing a region about 10 Å thicker around each of those boundaries changed its resistance by at most 2%. As a second code, SIESTA with TBtrans repeated 200 of our smaller ordered boundaries in PBEsol, on the same structures and by the same formula. Of those, 95 had a guest, and 183 were drawn at random. It gave no result on 2 more. Our DFT code's whole resistance differed from SIESTA's by a median 1.3%, and by at most 20%.", "lab_check": "This method missed its lab check. As a share of what measured polycrystals show for each boundary crossed, which is itself uncertain by up to twofold, the median resistance of clean coincidence boundaries was about 90% in Al, 20% in Cu and 20% in Ni. Against less certain measurements it was about 50% in Au and 80% in Mo. Aluminium's coherent twin resisted 9 times as much as in its one measurement, in each of two programs. Earlier studies by this method missed too, as real boundaries in bulk metals resisted more than the calculated ones.", "doubts": ["Some of these results are doubtful; see the notes after them."], "results": {"r²SCAN": {"specific_resistance_fOhm_m2": 0.369, "conductance_per_fOhm_m2": 1.263, "perfect_crystal's_ballistic_conductance_per_fOhm_m2": 2.37, "percent_of_channels_reflected": 46.6, "program's_estimate_of_the_k_sum's_error_in_the_conductance_percent": 0.8}, "PBEsol": {"specific_resistance_fOhm_m2": 0.378, "conductance_per_fOhm_m2": 1.246, "perfect_crystal's_ballistic_conductance_per_fOhm_m2": 2.35, "percent_of_channels_reflected": 47.1, "program's_estimate_of_the_k_sum's_error_in_the_conductance_percent": 0.9}, "LAK": {"specific_resistance_fOhm_m2": 0.357, "conductance_per_fOhm_m2": 1.291, "perfect_crystal's_ballistic_conductance_per_fOhm_m2": 2.39, "percent_of_channels_reflected": 46.1, "program's_estimate_of_the_k_sum's_error_in_the_conductance_percent": 0.8}}, "range_across_methods_as_percent_of_their_mean": 5.6, "resistivity_that_one_such_boundary_across_a_line_every_10_nm_would_add_uOhm_cm": {"r²SCAN": 3.69, "PBEsol": 3.78, "LAK": 3.57}, "copper_calculated_likewise": {"boundary": "Σ85 (920)[001] symmetric tilt boundary", "specific_resistance_fOhm_m2": {"r²SCAN": 0.122, "PBEsol": 0.121, "LAK": 0.126}, "this_boundary's_over_that": {"r²SCAN": 3.0, "PBEsol": 3.1, "LAK": 2.8}}, "the_boundary": {"about": "In r²SCAN, for the clean boundary in the periodic bicrystal. A bond joins atoms within 3.24 Å. An atom is disturbed if its neighbours lie, as a root mean square, over a tenth of the shortest bond from their places in either grain.", "lattice_constants_A": [3.801, 3.801, 3.801], "energy_J_m2": 1.651, "excess_volume_A3_per_A2": 0.34, "repeat's_area_A2": 66.6, "the_boundary's_plane_is": "no mirror or glide plane", "disturbed_atoms_per_nm2": 28.5, "net_bonds_missing_per_nm2": 19.5, "shortest_distances_A": {"bicrystal": {"Rh–Rh": 2.29}, "bulk": {"Rh–Rh": 2.69}}}, "its_electrons": {"method": "r²SCAN", "percent_reflected_at_0.15_eV_below_the_Fermi_level_at_it_and_0.15_eV_above": [47, 47, 46], "least_and_most_Bader_charge_e": {"between_the_crystals": {"Rh": [-0.04, 0.02]}, "in_the_lower_crystal": {"Rh": 0.0}}}, "structure": {"repeat_in_the_plane_A": [[3.8006, 0.0, 0.0], [-1.9003, 17.52, 0.0]], "lower_crystal": {"fills_the_heights_below_A": 4.191, "vectors_A": [[-3.8006, 0.0, 0.0], [-1.9003, -17.52, 0.0], [1.9003, 7.8325, 0.2061]], "atoms_A": [["Rh", 1.9, 0.03, 7.18]]}, "atoms_between_A": [["Rh", 0.0, 13.015, 4.3], ["Rh", 0.0, 3.329, 4.505], ["Rh", 1.9, 11.155, 4.703], ["Rh", 1.9, 1.476, 4.917], ["Rh", 0.0, 9.295, 5.12], ["Rh", 1.9, 17.141, 5.326], ["Rh", 1.9, 7.438, 5.533], ["Rh", 0.0, 15.285, 5.728], ["Rh", 0.0, 5.583, 5.947], ["Rh", 1.9, 13.427, 6.14], ["Rh", 1.9, 3.736, 6.372], ["Rh", 0.0, 11.568, 6.548], ["Rh", 0.0, 1.891, 6.769], ["Rh", 1.9, 9.704, 6.968], ["Rh", 1.9, 0.032, 7.182], ["Rh", 0.0, 7.838, 7.387], ["Rh", 1.9, 15.696, 7.585], ["Rh", 1.9, 5.986, 7.802], ["Rh", 0.0, 13.844, 7.978], ["Rh", 0.0, 4.143, 8.255], ["Rh", 1.9, 11.985, 8.411], ["Rh", 1.9, 2.299, 8.647], ["Rh", 0.0, 10.122, 8.798], ["Rh", 0.0, 0.459, 9.016], ["Rh", 1.9, 8.245, 9.221], ["Rh", 0.0, 16.12, 9.438], ["Rh", 0.0, 6.396, 9.689], ["Rh", 1.9, 14.254, 9.843], ["Rh", 1.9, 4.555, 10.12], ["Rh", 0.0, 12.402, 10.248], ["Rh", 0.0, 2.713, 10.525], ["Rh", 1.9, 10.554, 10.641], ["Rh", 1.9, 0.878, 10.905], ["Rh", 0.0, 8.701, 11.035], ["Rh", 1.9, 16.567, 11.266], ["Rh", 1.9, 6.79, 11.515], ["Rh", 0.0, 14.648, 11.666], ["Rh", 0.0, 4.928, 12.069], ["Rh", 1.9, 12.787, 12.15], ["Rh", 1.9, 3.167, 12.438], ["Rh", 0.0, 11.028, 12.498], ["Rh", 0.0, 1.246, 12.751], ["Rh", 1.9, 9.066, 12.824], ["Rh", 0.0, 16.858, 13.145], ["Rh", 0.0, 7.213, 13.222], ["Rh", 1.9, 15.045, 13.32], ["Rh", 1.9, 5.447, 14.113], ["Rh", 0.0, 13.237, 14.406], ["Rh", 0.0, 9.467, 14.462], ["Rh", 1.9, 1.586, 14.471], ["Rh", 1.9, 11.296, 14.468], ["Rh", 0.0, 3.448, 14.484], ["Rh", 1.9, 14.967, 15.605], ["Rh", 0.0, 7.046, 15.646], ["Rh", 0.0, 16.816, 15.771], ["Rh", 1.9, 8.983, 16.075], ["Rh", 0.0, 1.209, 16.168], ["Rh", 0.0, 10.977, 16.438], ["Rh", 1.9, 3.16, 16.485], ["Rh", 1.9, 12.731, 16.798], ["Rh", 0.0, 4.884, 16.946], ["Rh", 0.0, 14.594, 17.255], ["Rh", 1.9, 6.74, 17.4], ["Rh", 1.9, 16.513, 17.647], ["Rh", 0.0, 8.627, 17.86], ["Rh", 1.9, 0.824, 18.018], ["Rh", 1.9, 10.488, 18.275], ["Rh", 0.0, 2.649, 18.403], ["Rh", 0.0, 12.348, 18.682], ["Rh", 1.9, 4.501, 18.812], ["Rh", 1.9, 14.202, 19.084], ["Rh", 0.0, 6.353, 19.247], ["Rh", 0.0, 16.07, 19.481], ["Rh", 1.9, 8.191, 19.701], ["Rh", 0.0, 0.395, 19.909], ["Rh", 0.0, 10.059, 20.113], ["Rh", 1.9, 2.237, 20.284], ["Rh", 1.9, 11.929, 20.51], ["Rh", 0.0, 4.086, 20.663], ["Rh", 0.0, 13.79, 20.946], ["Rh", 1.9, 5.931, 21.125], ["Rh", 1.9, 15.636, 21.341], ["Rh", 0.0, 7.783, 21.541], ["Rh", 0.0, 17.49, 21.744], ["Rh", 1.9, 9.644, 21.949], ["Rh", 0.0, 1.831, 22.155], ["Rh", 0.0, 11.506, 22.371], ["Rh", 1.9, 3.674, 22.556], ["Rh", 1.9, 13.365, 22.781], ["Rh", 0.0, 5.524, 22.974], ["Rh", 0.0, 15.225, 23.197], ["Rh", 1.9, 7.38, 23.391], ["Rh", 1.9, 17.08, 23.6], ["Rh", 0.0, 9.238, 23.805], ["Rh", 1.9, 1.413, 24.01], ["Rh", 1.9, 11.096, 24.217], ["Rh", 0.0, 3.267, 24.422], ["Rh", 0.0, 12.955, 24.629], ["Rh", 1.9, 5.12, 24.823]], "upper_crystal": {"fills_the_heights_above_A": 24.939, "vectors_A": [[3.8006, 0.0, 0.0], [1.9003, 17.52, 0.0], [-1.9003, -7.8325, 0.2061]], "atoms_A": [["Rh", 0.0, 17.49, 21.745]]}}, "notes_on_the_results": {"doubts": ["In the transmission's longer slab r²SCAN leaves a force of 0.12 eV/Å on a relaxed atom."]}, "run_times": ["r²SCAN relaxation between two leads, in our DFT code (167 atoms): 38 s on one H100.", "r²SCAN transmission in our DFT code (245 atoms): 507 s on one H100.", "PBEsol transmission in our DFT code (245 atoms): 556 s on one H100.", "LAK transmission in our DFT code (245 atoms): 535 s on one H100."]}